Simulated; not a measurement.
{"material": "amorphous Nb₀.₆Sc₀.₄O₂.₁ on GaN", "family": "amorphous insulators on GaN and silicon carbide", "design": {"channel": "GaN", "host": "Nb", "guest": "Sc", "share": 0.4, "nitrogen": 0}, "what": "one cell of amorphous Nb₀.₆Sc₀.₄O₂.₁", "formula": "Nb19Sc13O67", "method": "Quenched from the melt with the learned potential PET-MAD, which also gave the vibrations, and relaxed with its cell in r²SCAN (our DFT code). The gap with vibrations is from one snapshot, so its difference from the gap at rest is noisy. A gap is at Γ. It passes over one filled level for every 20 anions, and up to as many empty ones that are spread over fewer than ten atoms. The number of empty levels that are passed over is 1 in r²SCAN, 1 in HSE06, and in dielectric-dependent PBE0 1 at rest and 0 in the snapshot. So those four gaps may not all end on the same level. With no empty level passed over in each, and the same filled ones, the gaps would be 3.42, 4.46, 5.18 and 5.20 eV. Our DFT code is version 0.2.0, and VASP is version 6.6.1, in our patched build r10. PET-MAD gives forces in two ways, as the gradient of its energy and by a quicker direct prediction, which needn't agree with it. This cell was quenched with the gradient, and the glasses in the method's own check against measurements with the direct forces. The optical permittivity is from r²SCAN in VASP.", "check_against_measurements": {"summary": "Barriers for holes were compared with 18 photoemission values from three groups, mostly of simple oxides on GaN. A change of insulator within one group's values was 0.63 eV off, against 1.03 eV for predicting no change, but among the metal oxides alone it was hardly better than predicting no change. Barriers for electrons failed the same check (1.6 eV off, no better than no change), and oxynitrides, the interface's own dipole and the other properties are unchecked.", "properties": {"barrier for holes": {"bar": "missed, with an error in a change of 0.63 eV, where 0.5 was allowed and predicting no change gives 1.03", "least_change_taken_as_resolved": "0.65 eV"}}, "failed": {"barrier for electrons": "an error in a change of 1.63 eV, against a bar of 0.50 and 1.60 for predicting no change"}}, "known_limit": "Against 12 measured cases on GaN and SiC, ten of this method's conduction edges were within about 0.8 eV, as often high as low. MgO's was about 3 eV too low, and that of an oxide of Al and Ti 1.5 eV too high. So a change in the barrier for electrons between insulators was no better than predicting none.", "caveats": ["By our own rule, a cell is partly crystallised if its cations' strongest Bragg peak is over half a perfect crystal's. Glassy ones have 0.15 to 0.4 of it, and some lie between.", "The hybrid's gaps of these glasses can miss those of real films by about 2 eV either way. Silica's is 9.9 eV against a measured 8.9 (Afanas'ev and Stesmans, 2000), and MgO's barriers on GaN are 2.3 eV for holes and 0.1 for electrons, against a measured 1.2 and 2.8 (Supardan and colleagues, 2019)."], "quench_ps": 13.8, "partly_crystallised": false, "density_g_cm3": 3.983, "optical_permittivity_zz": 4.099, "gap_ev": {"r2scan": 3.724, "hse06": 4.783, "dielectric_dependent_pbe0": 5.498, "dielectric_dependent_pbe0_with_vibrations": 5.205}, "cations": {"Nb": {"anions_around": 5.368, "median_bond_angstrom": 1.936}, "Sc": {"anions_around": 5.923, "median_bond_angstrom": 2.123}}, "largest_force_left_ev_angstrom": 0.012, "structure_from_learned_potential": {"lattice_angstrom": [[11.359, 0.0, 0.0], [0.0, 11.359, 0.0], [0.0, 0.0, 11.359]], "sites_fractional": [["Nb", 0.7993, 0.5616, 0.3213], ["O", 0.1003, 0.1996, 0.7214], ["O", 0.2679, 0.5243, 0.2899], ["O", 0.4578, 0.8108, 0.1373], ["Nb", 0.394, 0.9584, 0.6047], ["Sc", 0.5575, 0.2006, 0.7078], ["Sc", 0.0675, 0.8058, 0.5333], ["Nb", 0.1057, 0.5291, 0.795], ["O", 0.6069, 0.8153, 0.3643], ["O", 0.061, 0.9467, 0.4319], ["O", 0.4635, 0.0761, 0.2086], ["Sc", 0.6001, 0.8607, 0.771], ["O", 0.0267, 0.8945, 0.6994], ["O", 0.4851, 0.7708, 0.8741], ["O", 0.3534, 0.8523, 0.3238], ["Sc", 0.7562, 0.1694, 0.9131], ["Nb", 0.4852, 0.7452, 0.291], ["O", 0.0881, 0.2785, 0.9733], ["Nb", 0.0162, 0.2843, 0.6051], ["O", 0.6762, 0.1884, 0.3072], ["O", 0.1334, 0.0392, 0.8933], ["O", 0.2312, 0.0545, 0.2768], ["O", 0.232, 0.3744, 0.8021], ["O", 0.8489, 0.2957, 0.1222], ["O", 0.2552, 0.5759, 0.7188], ["Nb", 0.382, 0.4436, 0.702], ["O", 0.235, 0.8192, 0.8593], ["O", 0.4592, 0.8036, 0.6204], ["Sc", 0.8586, 0.7232, 0.7129], ["Nb", 0.0644, 0.039, 0.2999], ["Nb", 0.1869, 0.2257, 0.8667], ["O", 0.3065, 0.6602, 0.0366], ["O", 0.8414, 0.3189, 0.5939], ["O", 0.637, 0.3624, 0.7066], ["Nb", 0.0613, 0.9657, 0.0375], ["Nb", 0.7808, 0.1316, 0.5662], ["O", 0.982, 0.9256, 0.202], ["Nb", 0.3457, 0.9628, 0.1953], ["O", 0.3861, 0.9702, 0.0166], ["O", 0.4319, 0.6585, 0.443], ["Nb", 0.7846, 0.9022, 0.977], ["O", 0.7825, 0.5679, 0.7307], ["O", 0.7733, 0.9893, 0.4941], ["O", 0.6237, 0.1854, 0.5323], ["O", 0.9624, 0.8245, 0.0048], ["Sc", 0.7708, 0.8157, 0.4592], ["Sc", 0.5227, 0.0877, 0.0125], ["O", 0.7481, 0.1191, 0.726], ["O", 0.0997, 0.5335, 0.9533], ["O", 0.5171, 0.0112, 0.7047], ["O", 0.3123, 0.4189, 0.0714], ["O", 0.0237, 0.6589, 0.7516], ["Sc", 0.5768, 0.671, 0.5614], ["O", 0.2821, 0.0444, 0.7026], ["O", 0.1513, 0.6551, 0.4815], ["Sc", 0.5187, 0.1703, 0.3823], ["Nb", 0.7868, 0.4061, 0.7335], ["O", 0.9954, 0.4173, 0.7243], ["O", 0.2387, 0.8462, 0.6104], ["O", 0.4907, 0.5587, 0.6589], ["O", 0.5506, 0.3347, 0.0982], ["O", 0.8146, 0.3273, 0.8736], ["O", 0.1065, 0.3575, 0.496], ["O", 0.906, 0.7539, 0.5501], ["O", 0.0748, 0.1068, 0.1164], ["O", 0.4107, 0.2894, 0.6634], ["Sc", 0.1071, 0.4989, 0.3845], ["O", 0.6903, 0.7866, 0.631], ["Nb", 0.4262, 0.3505, 0.9897], ["Nb", 0.1695, 0.9306, 0.7597], ["O", 0.5703, 0.2021, 0.885], ["Nb", 0.3636, 0.795, 0.9762], ["O", 0.8403, 0.6017, 0.1569], ["Nb", 0.9271, 0.7431, 0.1663], ["O", 0.7683, 0.8063, 0.8436], ["O", 0.8646, 0.7463, 0.3222], ["O", 0.8838, 0.0374, 0.9649], ["Sc", 0.1818, 0.544, 0.1134], ["O", 0.1998, 0.8971, 0.0954], ["O", 0.084, 0.4262, 0.2148], ["Sc", 0.3013, 0.6703, 0.5705], ["O", 0.4518, 0.4472, 0.8604], ["O", 0.7617, 0.8312, 0.1164], ["O", 0.7127, 0.4295, 0.2754], ["O", 0.5055, 0.5809, 0.2578], ["O", 0.7032, 0.6217, 0.4451], ["O", 0.3427, 0.2061, 0.9498], ["O", 0.0722, 0.6762, 0.184], ["Nb", 0.4033, 0.4879, 0.3674], ["O", 0.9302, 0.5093, 0.3927], ["O", 0.453, 0.3323, 0.3561], ["Nb", 0.698, 0.2829, 0.1799], ["O", 0.952, 0.1433, 0.5449], ["O", 0.6814, 0.144, 0.0743], ["O", 0.6383, 0.9722, 0.9248], ["O", 0.9987, 0.1842, 0.3117], ["O", 0.4244, 0.0426, 0.4728], ["Sc", 0.0179, 0.2803, 0.154], ["O", 0.3311, 0.4771, 0.5212]]}, "structure_after_r2scan": {"lattice_angstrom": [[10.973, 0.087, -0.33], [0.087, 11.423, 0.127], [-0.33, 0.127, 11.394]], "sites_fractional": [["Nb", 0.7623, 0.5398, 0.3158], ["O", 0.1261, 0.2331, 0.7088], ["O", 0.2781, 0.5242, 0.2907], ["O", 0.4476, 0.7926, 0.1504], ["Nb", 0.3835, 0.9905, 0.601], ["Sc", 0.5696, 0.2144, 0.7035], ["Sc", 0.0526, 0.7834, 0.4748], ["Nb", 0.1027, 0.5235, 0.8038], ["O", 0.6285, 0.8252, 0.3435], ["O", 0.0792, 0.9558, 0.4299], ["O", 0.4776, 0.0704, 0.2139], ["Sc", 0.5805, 0.8589, 0.7703], ["O", 0.9762, 0.9042, 0.7486], ["O", 0.4699, 0.7749, 0.8773], ["O", 0.3696, 0.8551, 0.3376], ["Sc", 0.7746, 0.1868, 0.9192], ["Nb", 0.4979, 0.7397, 0.3079], ["O", 0.0824, 0.2718, 0.9558], ["Nb", 0.0203, 0.2989, 0.5871], ["O", 0.6965, 0.1632, 0.3109], ["O", 0.136, 0.0438, 0.8862], ["O", 0.2416, 0.0557, 0.2685], ["O", 0.2669, 0.3776, 0.8405], ["O", 0.8419, 0.2744, 0.084], ["O", 0.2395, 0.556, 0.7062], ["Nb", 0.3865, 0.4469, 0.7166], ["O", 0.2148, 0.8251, 0.8707], ["O", 0.4198, 0.8334, 0.6205], ["Sc", 0.8654, 0.7482, 0.7326], ["Nb", 0.0728, 0.0443, 0.2939], ["Nb", 0.1886, 0.2085, 0.8659], ["O", 0.2966, 0.6554, 0.0315], ["O", 0.8392, 0.3275, 0.5783], ["O", 0.6248, 0.4036, 0.6682], ["Nb", 0.0622, 0.9642, 0.0267], ["Nb", 0.7885, 0.1303, 0.5679], ["O", 0.9912, 0.9298, 0.197], ["Nb", 0.3586, 0.9578, 0.1998], ["O", 0.3984, 0.9646, 0.0257], ["O", 0.4501, 0.6563, 0.4556], ["Nb", 0.7706, 0.9158, 0.9813], ["O", 0.7798, 0.5817, 0.7133], ["O", 0.7728, 0.9809, 0.5226], ["O", 0.6273, 0.1897, 0.5303], ["O", 0.9556, 0.8252, 0.0168], ["Sc", 0.7651, 0.8095, 0.4739], ["Sc", 0.5226, 0.093, 0.0068], ["O", 0.7666, 0.1412, 0.7276], ["O", 0.094, 0.5081, 0.961], ["O", 0.5135, 0.033, 0.701], ["O", 0.3257, 0.4203, 0.0781], ["O", 0.0222, 0.6602, 0.7847], ["Sc", 0.6166, 0.6167, 0.6058], ["O", 0.2413, 0.0298, 0.6787], ["O", 0.1618, 0.645, 0.4583], ["Sc", 0.523, 0.1679, 0.3744], ["Nb", 0.7903, 0.4186, 0.713], ["O", 0.9927, 0.4286, 0.7092], ["O", 0.176, 0.8057, 0.6215], ["O", 0.4634, 0.5988, 0.6863], ["O", 0.5453, 0.2827, 0.0933], ["O", 0.8115, 0.3486, 0.8557], ["O", 0.1074, 0.3692, 0.4786], ["O", 0.9126, 0.7566, 0.5695], ["O", 0.0791, 0.1037, 0.1055], ["O", 0.407, 0.2885, 0.6848], ["Sc", 0.0971, 0.5073, 0.3587], ["O", 0.6747, 0.7797, 0.6341], ["Nb", 0.4183, 0.3504, 0.9791], ["Nb", 0.1396, 0.9059, 0.7437], ["O", 0.5917, 0.2088, 0.8787], ["Nb", 0.3548, 0.7951, 0.9843], ["O", 0.7985, 0.6319, 0.1867], ["Nb", 0.9191, 0.7591, 0.1853], ["O", 0.7519, 0.8073, 0.8571], ["O", 0.9019, 0.7854, 0.3458], ["O", 0.8882, 0.0357, 0.9539], ["Sc", 0.1848, 0.5415, 0.1134], ["O", 0.2074, 0.8925, 0.0958], ["O", 0.0857, 0.4191, 0.2019], ["Sc", 0.3108, 0.6735, 0.577], ["O", 0.4833, 0.4515, 0.8684], ["O", 0.7567, 0.8479, 0.1244], ["O", 0.7179, 0.3944, 0.256], ["O", 0.5375, 0.572, 0.2795], ["O", 0.7068, 0.6153, 0.4537], ["O", 0.3514, 0.1927, 0.9528], ["O", 0.0558, 0.6606, 0.1972], ["Nb", 0.4176, 0.4861, 0.378], ["O", 0.9148, 0.51, 0.3776], ["O", 0.4669, 0.3337, 0.3538], ["Nb", 0.7028, 0.2455, 0.1736], ["O", 0.9615, 0.1516, 0.5391], ["O", 0.699, 0.1027, 0.0724], ["O", 0.6173, 0.971, 0.9106], ["O", 0.9986, 0.1888, 0.2945], ["O", 0.4095, 0.0692, 0.4642], ["Sc", 0.0201, 0.2769, 0.1352], ["O", 0.3635, 0.4679, 0.533]]}, "run_times": ["r²SCAN and HSE06 on the channel's crystal in our DFT code (4 atoms): 11 s on 16 vCPUs (Intel Xeon).", "melt and quench of the insulator on the channel with PET-MAD, 10 runs (282 atoms): 1,311 to 2,755 s each on 16 vCPUs (AMD EPYC).", "r²SCAN relaxation of the stack in our DFT code, 10 runs (372 atoms): 383 to 1,367 s each on 16 vCPUs (AMD EPYC, Intel Xeon).", "melt, quench and vibrations of the glass with PET-MAD, on its energy's gradient, 6 runs (99 atoms): 1,687 to 1,873 s each on 4 vCPUs (Intel Xeon).", "r²SCAN relaxation of the glass in our DFT code, 6 runs (99 atoms): 183 to 858 s each on 16 vCPUs (AMD EPYC, Intel Xeon).", "levels of the glass in our DFT code, once with HSE06 and twice with dielectric-dependent PBE0, 6 runs (99 atoms): 219 to 718 s each on 16 vCPUs (AMD EPYC, Intel Xeon)."]}